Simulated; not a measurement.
{"formula": "Mg6Zn2Sn", "space_group": "Immm", "property": "orbital make-up of the electronic states", "method": {"name": "r²SCAN, with Löwdin's projections of the states", "program": "our DFT code", "known_error": "In our tests on 61 crystals, our DFT code and VASP agreed within 0.05 eV on a centre and 1 point on a share nine times in ten, but another choice of orbitals often changes a share by 10 to 60% of itself, and typically moves a centre by 0.1 eV, or by 0.3 for an early metal's d and 0.7 for a metal's p."}, "notes": ["Our DFT code projects the states on free atoms' orbitals, made orthogonal by Löwdin's method, and our own script averages over energy, so counts and shares are approximate.", "A shell's centre is the mean energy of the middle 80% of its filled states, over all its element's atoms, and its marks are the means around their 10% and 90% points. Its count includes its share of the bonds, so a formally empty shell has one too.", "In our tests against measurement (in arXiv:1505.05245 and arXiv:2007.11150), r²SCAN put the d states of Zn and Cd 1.6 to 3.2 eV too high.", "Energies are from the Fermi level, and states are counted down to −17 eV. A shell may have gaps between its marks, so its centre is a mean and needn't be a level. Weight in a distant band can pull a mark far out, and the centre too.", "Densities of states are of both spins, and are converged to about 5%, except beside narrow peaks and in dips. Those at the Fermi level are averaged over about 0.1 eV, so beside a steep edge they take in its tail.", "These states are calculated without spin–orbit coupling, which would split Sn 5p."], "caution": "Some of these results are doubtful; see the notes after them.", "values": {"filled_shells": {"Zn 3d": {"electrons_per_atom": 10.0, "centre_eV": -7.78, "lower_mark_eV": -8.1, "upper_mark_eV": -7.5}, "Sn 5s": {"electrons_per_atom": 1.8, "centre_eV": -7.71, "lower_mark_eV": -9.1, "upper_mark_eV": -3.1}, "Sn 5p": {"electrons_per_atom": 4.2, "centre_eV": -3.02, "lower_mark_eV": -5.3, "upper_mark_eV": -0.9}}, "states_at_the_fermi_level_per_eV_per_atom": 0.36, "mean_states_per_eV_per_atom_in_ranges_from_the_fermi_level": {"−1.5 to 0 eV": 0.34, "−0.3 to 0 eV": 0.35, "0 to 0.3 eV": 0.4, "0 to 1.5 eV": 0.38}, "shares_at_the_fermi_level_percent": {"Sn 5p": 12, "Sn 5s": 2, "the rest": 86}, "states_at_the_fermi_level_per_eV_per_atom_of_its_element": {"Zn 3d": 0.005, "Sn 5s": 0.057, "Sn 5p": 0.37}}, "structure": {"cell": {"a": 8.603, "b": 8.934, "c": 9.812}, "sites": [["Mg", "8l", 0, 0.2062, 0.1743], ["Mg", "8m", 0.2918, 0, 0.2512], ["Mg", "8n", 0.3097, 0.2826, 0], ["Zn", "4e", 0.1512, 0, 0], ["Zn", "4i", 0, 0, 0.3754], ["Sn", "2b", 0, 0.5, 0.5], ["Sn", "2d", 0.5, 0, 0.5]], "relaxed_in": "r²SCAN", "starting_structure": "a calculated one from the Alexandria database"}, "ground_state": {"method": "r²SCAN", "program": "our DFT code", "energy_above_hull_meV_per_atom": 73, "magnetic_order": "none"}, "notes_on_the_results": {"notes": ["Within 1.5 eV of the Fermi level the density of states, per eV and atom and averaged over about 0.1 eV, is highest (0.41) at +0.10 eV. Within 1.5 eV of the Fermi level it is lowest (0.29) at −0.90 eV.", "The rest of the states lies in shells that aren't named, such as most elements' outer s, or in no orbital, as between the atoms. At the Fermi level it is so large that the named shells are a poor description. Most metals' empty p shells aren't projected on, so their neighbours' counts and shares take in part of that weight."]}, "run_times": {"this_property": ["Our DFT code, r²SCAN single point with density of states (18 atoms, 6×6×6 k-mesh, 11×11×11 k-mesh for the density of states): 91 s on 16 vCPUs (Intel Xeon)."]}}